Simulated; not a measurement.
{"formula": "Rb2K3TlF6", "space_group": "C2/m", "property": "refractive index and optical absorption", "method": {"name": "r²SCAN by independent particles, moved to HSE06's gap, without excitons, local fields, phonons or spin–orbit coupling", "program": "dft", "known_error": "In our tests on 54 crystals with direct gaps over 1.2 eV, it missed the refractive index measured below the gap by 3% on average, while Abbe numbers were about a quarter too high, and absorption near the edge was often only half the measured."}, "notes": ["If p, d or f levels of Tl form a band edge, spin–orbit coupling mixes them, which can shrink the spread between polarisations.", "The onsets share the error of HSE06's gap. In our tests on ten halides of Tl or Pb, HSE06 without spin–orbit coupling missed the measured gap by 0.3 eV on average, either way.", "In our tests on five halides of Tl or Pb, HSE06's gap with the coupling was 0.4 to 1.0 eV narrower than the measured one.", "Coordinates of k are in the reciprocal axes of the conventional cell.", "The remaining notes are on the crystal's structure and ground state.", "Without spin–orbit coupling, the gap in r²SCAN of a halide of Tl or Pb is typically about 10% too narrow.", "With spin–orbit coupling a gap in r²SCAN is usually too narrow, so it needn't be nearer the real one than the gap without."], "caution": "Some of these results are doubtful; see the notes after them.", "values": {"refractive_index_at_long_wavelengths": 1.54, "electronic_permittivity": 2.36, "refractive_index_at_589_nm": 1.55, "refractive_index_at_589_nm_by_polarisation": {"at 21° from c": 1.55, "at 34° from a": 1.55, "along b": 1.56}, "birefringence_at_long_wavelengths": 0.013, "birefringence_at_589_nm": 0.017, "abbe_number": 41, "onset_of_direct_absorption_at_1_per_μm_eV": 5.31, "onset_above_band_gap_eV": 0.01, "onset_of_direct_absorption_at_10_per_μm_eV": 5.31, "direct_absorption_at_589_nm_per_μm": 0, "efficiency_of_an_ideal_solar_cell_0.5_μm_thick_by_direct_absorption_percent": 0.0}, "structure": {"cell": {"a": 16.856, "b": 3.854, "c": 7.754, "beta": 103.48}, "sites": [["Rb", "4i", 0.3336, 0, 0.1679], ["K", "2a", 0, 0, 0], ["K", "4i", 0.3341, 0, 0.6664], ["Tl", "2c", 0, 0, 0.5], ["F", "4i", 0.1631, 0, 0.0917], ["F", "4i", 0.1691, 0, 0.5738], ["F", "4i", 0.4967, 0, 0.7578]], "relaxed_in": "r²SCAN", "starting_structure": "a calculated one from the Alexandria database"}, "ground_state": {"method": "r²SCAN", "program": "dft", "energy_above_hull_meV_per_atom": 12, "magnetic_order": "none"}, "notes_on_the_results": {"notes": ["Every transition is moved up by 0.74 eV, which makes the least direct gap 5.31 eV, as in HSE06. That is also its band gap, to within 0.02 eV.", "The transition across r²SCAN's least direct gap, at the zone-boundary point k = (0.5, 0.5, −0.5), is allowed: its Kane energy 2|p|²/m is 2.25 eV, as a mean over polarisations.", "Some polarisation reaches 1 per μm at 5.31 eV, and at 6.09 eV all of them do, a spread of 0.78 eV. The first polarisation lies along b and the last at 6° from a, 90° apart.", "Up to 12 eV, the mean ε₂, smoothed by 0.1 eV, has peaks of 0.95 at 5.4 eV, 2.0 at 6.8 eV, 1.5 at 7.3 eV and 1.6 at 10.5 eV.", "Spin–orbit coupling, which is left out, narrows the least direct gap by 0.26 eV, and may move the onsets by as much."]}, "run_times": {"this_property": ["HSE06 single point with band energies (12 atoms, 30 k-points, bands at 4 k-points): 10 s on 16 vCPUs (AMD EPYC).", "r²SCAN single point with independent-particle optics (12 atoms, 80 k-points, 98 bands, k·p interpolation between the k-points): 28 s on 4 vCPUs (Intel Xeon).", "r²SCAN single point with independent-particle optics (12 atoms, 80 k-points, 1 k-point for the optics, 28 empty bands): 23 s on 4 vCPUs (Intel Xeon).", "Together these used 6.1 vCPU-minutes."]}}